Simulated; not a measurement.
{"material": "amorphous SiO₂/largely crystalline HfO₂ with an oxide layer of Ra, at 3.6×10¹⁴ cations/cm²", "family": "thinner and thicker dipole layers between amorphous silica and largely crystalline hafnia", "design": {"dopant": "Ra", "codopant": null, "share": 50, "cations": 4}, "added_cations_1e14_per_cm2": {"Ra": 3.63}, "method": "Learned potentials made this structure. NEP89 quenched the two films, and PET-MAD relaxed them, and then, with every mass set to 25 u, melted the middle of the stack at 5000 K, held it at 3200 K for 4.5 ps, cooled it to 1400 K in 9 ps and then to 100 K, and relaxed it. r²SCAN at 500 eV (PAW, Γ point, dipole correction) then relaxed it for up to 12 steps, towards 0.12 eV/Å. Atoms tagged 0 stayed where the potentials put them, and those tagged 2 moved as one body. The undoped stacks' and crystalline oxides' values were calculated beforehand in the DFT code, with the same PAW files. A threshold shift is the vacuum step of a blank, which is the same stack with a layer of HfO₂, less this stack's. The blank's layer has as many cations as this one. What HSE06 adds to the blank is taken from a blank with eight. No cell was tested for whether bonds still join the silica to the hafnia.", "check_against_measurements": "At this dose the method failed its check. With La, Al and Y, mean shifts from the blank were 0.165 V off, where predicting no shift gives 0.166, though the three came out in the measured order. From the stack with no layer, which wasn't the check's zero, they were 0.05 V off. The measured values were interpolated or scaled from other doses, and the other elements and quantities are unchecked at this one. No measured shift was compared for Ra.", "limits": "There is no silicon channel, gate metal or fixed charge, and the layer was put at the interface by hand. The potentials have no explicit long-range electrostatics. PET-MAD's energies favour large dipoles more than r²SCAN's do, so it probably exaggerates differences between layers. The slab's free faces can set its gap. The melt's height is fixed by an assumed volume for each oxide, which the added thickness mostly repeats.", "note": "This is one small glass. Its step scatters from glass to glass by 0.6 to 1.2 V, depending on the layer, so only the mean of many is a prediction. A state's shares are as the DFT code divides it among the atoms, and another division would give other shares.", "zero_of_the_shifts": "The blank only adds HfO₂ to HfO₂, which should shift nothing, yet its vacuum step lies 0.21 ± 0.05 V from that of the stack with no layer, for an unknown cause. So the zero of these shifts is unsure by about that much, and those from the blank were mostly more negative than the measured ones.", "threshold_shift_of_all_cells_V": {"mean": -0.875, "standard_error": 0.082, "cells": 128, "mean_from_the_stack_with_no_layer": -0.662}, "r2SCAN": {"vacuum_step_hafnia_less_silica_eV": -1.026, "slab_gap_eV": 3.788, "highest_filled_state_shares": {"O": 0.93, "Si": 0.04, "Hf": 0.0, "Ra": 0.02}, "lowest_empty_state_shares": {"O": 0.37, "Si": 0.01, "Hf": 0.47, "Ra": 0.15}, "threshold_shift_V": -0.222, "largest_force_left_eV_per_angstrom": 0.453, "dopants": {"Ra": {"effective_coordination_number": 5.68, "oxygen_bond_angstrom": 2.79, "share_of_its_oxygens_on_Si": 0.67, "share_of_its_oxygens_on_Hf": 0.44}}, "Si_O_Si_bridges": 44, "oxygens_on_one_Si": 8, "O_O_bonds": 0}, "structure_from_the_learned_potentials": {"cell_angstrom": [10.5, 10.5, 28.0], "elements": "O O O O O O O O O O Si O O Si O Si O Si Si Si O O Si O Si Si O O O O O O O O O Si Si Si Si O O O O Si Si Si Si O O O O O O Si O Si Si Si O Si Si O O O Si O O O O O O O Hf O O Hf O O O Hf Hf O Hf O Hf Hf Hf Hf O Hf O O Hf O O O Hf Hf Hf O O O O O O O O O O O O Hf Hf O Hf Hf O O O Hf O O Hf O O O O O Hf O O O O O O Hf O O Hf O O O O Hf Ra O Ra O Ra O Ra O", "tags": "00000010100110011001011100111000000101111111001101010010101110101011111111121122221111221121212211222221111222121122121111112121212212212211222211111111", "positions_angstrom": [[5.554, 1.892, 6.022], [6.562, 4.452, 5.514], [10.26, 9.547, 7.459], [0.335, 1.472, 8.578], [4.855, 10.169, 7.386], [3.696, 0.195, 5.046], [9.549, 4.601, 11.534], [0.95, 10.071, 5.132], [2.378, 9.154, 12.686], [6.982, 8.707, 7.487], [5.445, 3.518, 6.316], [4.052, 7.111, 13.776], [5.362, 1.439, 10.628], [2.313, 3.588, 5.95], [0.058, 5.784, 7.725], [3.452, 7.648, 9.48], [2.563, 5.394, 12.39], [0.138, 5.9, 6.11], [1.889, 1.726, 8.182], [3.132, 2.019, 15.523], [4.656, 7.613, 8.291], [2.077, 7.001, 8.929], [3.872, 6.367, 12.399], [8.093, 3.817, 9.402], [2.177, 0.62, 5.506], [10.296, 10.442, 8.788], [7.125, 3.9, 11.77], [2.986, 0.862, 11.554], [9.037, 2.012, 11.157], [8.821, 9.131, 5.429], [3.919, 3.954, 5.858], [5.776, 3.847, 7.906], [0.394, 7.495, 5.76], [2.238, 0.575, 7.114], [6.264, 9.827, 5.246], [5.968, 10.454, 10.944], [7.304, 8.705, 5.874], [3.79, 1.916, 10.607], [0.782, 6.016, 9.196], [9.999, 6.818, 12.922], [8.633, 0.345, 8.957], [6.105, 5.519, 9.835], [3.924, 7.017, 10.896], [2.086, 4.138, 11.423], [7.601, 5.665, 5.956], [6.919, 4.729, 8.71], [8.78, 0.516, 10.547], [4.919, 9.745, 11.982], [7.612, 5.646, 7.578], [3.543, 3.442, 11.018], [9.173, 5.46, 5.509], [10.289, 10.199, 10.477], [2.057, 3.175, 7.497], [10.387, 9.056, 5.916], [3.154, 9.205, 9.975], [5.102, 0.3, 5.902], [6.556, 5.406, 11.368], [5.566, 8.991, 8.252], [1.4, 4.732, 10.032], [3.252, 9.735, 11.534], [8.505, 3.528, 10.947], [7.103, 7.134, 5.419], [5.285, 5.489, 12.328], [1.957, 2.213, 5.083], [9.419, 6.272, 11.578], [1.336, 4.87, 5.6], [5.977, 9.468, 9.706], [7.753, 6.483, 11.573], [1.235, 3.161, 12.334], [10.142, 6.712, 10.157], [3.097, 1.631, 9.206], [7.521, 0.001, 11.456], [4.907, 2.95, 17.645], [1.404, 1.645, 19.212], [8.37, 4.405, 18.85], [1.353, 7.194, 21.422], [10.112, 6.896, 17.254], [4.882, 6.905, 19.314], [8.352, 5.829, 22.898], [10.103, 4.529, 22.527], [4.855, 1.945, 21.425], [4.855, 5.826, 22.894], [10.104, 5.521, 18.797], [10.097, 9.357, 17.23], [1.291, 2.974, 17.631], [8.359, 8.203, 17.666], [6.601, 9.778, 22.524], [6.606, 4.533, 22.525], [10.258, 4.207, 17.197], [6.646, 0.337, 18.788], [6.601, 8.306, 21.132], [3.097, 4.015, 17.423], [1.352, 1.944, 21.426], [1.321, 6.948, 19.269], [1.352, 8.634, 22.947], [8.351, 0.576, 22.901], [4.857, 8.134, 17.787], [10.061, 0.333, 18.783], [10.101, 9.78, 22.525], [3.104, 3.055, 21.14], [10.103, 3.056, 21.139], [8.35, 8.635, 22.944], [4.856, 3.386, 22.951], [1.687, 2.777, 15.528], [1.364, 9.644, 19.048], [4.858, 9.637, 19.105], [4.889, 4.408, 19.121], [4.849, 0.576, 22.897], [10.103, 8.305, 21.135], [3.103, 8.307, 21.135], [6.488, 4.169, 17.22], [8.352, 7.194, 21.42], [3.096, 5.464, 18.849], [6.567, 6.864, 17.258], [4.852, 7.194, 21.42], [3.104, 4.529, 22.527], [1.319, 4.419, 19.137], [1.354, 5.825, 22.895], [3.184, 1.484, 17.143], [6.625, 5.496, 18.816], [8.348, 6.937, 19.241], [6.569, 9.328, 17.215], [1.344, 8.179, 17.696], [3.049, 0.815, 14.495], [8.354, 3.386, 22.951], [6.622, 1.659, 17.28], [10.1, 5.777, 20.939], [3.113, 6.866, 17.356], [8.353, 1.943, 21.427], [4.811, 1.644, 19.237], [1.352, 3.383, 22.954], [3.095, 0.528, 20.94], [8.359, 1.625, 19.246], [3.103, 5.778, 20.94], [10.098, 0.527, 20.942], [3.116, 0.241, 18.82], [4.852, 8.634, 22.948], [6.6, 0.528, 20.94], [8.403, 2.985, 17.258], [3.145, 9.303, 17.219], [1.35, 0.575, 22.899], [6.604, 5.778, 20.937], [6.606, 3.056, 21.138], [3.101, 9.781, 22.525], [0.755, 0.776, 13.31], [8.342, 9.622, 19.046], [6.334, 4.749, 14.747], [8.457, 3.486, 15.366], [4.619, 9.382, 14.631], [4.538, 2.843, 15.501], [0.315, 4.956, 14.502], [10.089, 1.668, 17.272]]}, "structure_after_r2SCAN": {"cell_angstrom": [10.5, 10.5, 28.0], "elements": "O O O O O O O O O O Si O O Si O Si O Si Si Si O O Si O Si Si O O O O O O O O O Si Si Si Si O O O O Si Si Si Si O O O O O O Si O Si Si Si O Si Si O O O Si O O O O O O O Hf O O Hf O O O Hf Hf O Hf O Hf Hf Hf Hf O Hf O O Hf O O O Hf Hf Hf O O O O O O O O O O O O Hf Hf O Hf Hf O O O Hf O O Hf O O O O O Hf O O O O O O Hf O O Hf O O O O Hf Ra O Ra O Ra O Ra O", "tags": "00000010100110011001011100111000000101111111001101010010101110101011111111121122221111221121212211222221111222121122121111112121212212212211222211111111", "positions_angstrom": [[5.554, 1.892, 6.022], [6.562, 4.452, 5.514], [10.26, 9.547, 7.459], [0.335, 1.472, 8.578], [4.855, 10.169, 7.386], [3.696, 0.195, 5.046], [9.629, 4.403, 11.395], [0.95, 10.071, 5.132], [2.607, 9.393, 13.112], [6.982, 8.707, 7.487], [5.445, 3.518, 6.316], [3.851, 7.016, 13.766], [5.411, 1.382, 10.555], [2.313, 3.588, 5.95], [0.058, 5.784, 7.725], [3.511, 7.663, 9.577], [2.735, 5.419, 12.14], [0.138, 5.9, 6.11], [1.889, 1.726, 8.182], [4.691, 2.446, 15.613], [4.656, 7.613, 8.291], [2.152, 6.966, 9.01], [4.067, 6.32, 12.357], [8.066, 3.723, 9.316], [2.177, 0.62, 5.506], [10.296, 10.442, 8.788], [7.194, 3.803, 11.729], [3.068, 0.927, 11.646], [9.032, 1.902, 11.116], [8.821, 9.131, 5.429], [3.919, 3.954, 5.858], [5.776, 3.847, 7.906], [0.394, 7.495, 5.76], [2.238, 0.575, 7.114], [6.264, 9.827, 5.246], [5.992, 10.409, 10.943], [7.304, 8.705, 5.874], [3.842, 1.871, 10.582], [0.852, 5.969, 9.195], [10.131, 6.355, 13.089], [8.633, 0.33, 8.955], [6.202, 5.513, 9.901], [4.218, 7.015, 10.886], [2.214, 4.111, 11.306], [7.601, 5.665, 5.956], [6.919, 4.729, 8.71], [8.82, 0.398, 10.556], [4.98, 9.745, 12.02], [7.612, 5.646, 7.578], [3.672, 3.432, 10.879], [9.173, 5.46, 5.509], [10.304, 10.09, 10.432], [2.057, 3.175, 7.497], [10.387, 9.056, 5.916], [3.084, 9.136, 10.24], [5.102, 0.3, 5.902], [6.676, 5.343, 11.428], [5.566, 8.991, 8.252], [1.465, 4.629, 9.916], [3.289, 9.806, 11.763], [8.526, 3.393, 10.837], [7.103, 7.134, 5.419], [5.529, 5.56, 12.517], [1.957, 2.213, 5.083], [9.591, 6.033, 11.638], [1.336, 4.87, 5.6], [5.962, 9.411, 9.715], [7.937, 6.345, 11.675], [1.423, 3.234, 12.345], [10.29, 6.629, 10.266], [3.068, 1.546, 9.224], [7.545, -0.114, 11.442], [6.608, 3.498, 17.67], [3.085, 2.203, 19.36], [10.031, 4.942, 18.981], [3.052, 7.721, 21.536], [11.819, 7.432, 17.37], [6.561, 7.463, 19.405], [10.051, 6.356, 23.012], [11.802, 5.056, 22.64], [6.554, 2.472, 21.539], [6.554, 6.353, 23.008], [11.777, 6.038, 18.906], [11.803, 9.898, 17.363], [2.996, 3.52, 17.732], [10.044, 8.748, 17.817], [8.3, 10.305, 22.638], [8.304, 5.06, 22.639], [11.89, 4.719, 17.326], [8.332, 0.869, 18.917], [8.3, 8.833, 21.246], [4.803, 4.576, 17.548], [3.051, 2.471, 21.54], [3.031, 7.478, 19.401], [3.05, 9.161, 23.061], [10.049, 1.103, 23.015], [6.586, 8.736, 17.902], [11.772, 0.864, 18.915], [11.799, 10.307, 22.639], [4.802, 3.582, 21.254], [11.802, 3.583, 21.252], [10.048, 9.162, 23.058], [6.555, 3.913, 23.065], [3.337, 3.387, 15.622], [3.047, 10.182, 19.22], [6.548, 10.191, 19.241], [6.61, 4.951, 19.185], [6.548, 1.103, 23.01], [11.802, 8.832, 21.249], [4.801, 8.834, 21.248], [8.195, 4.727, 17.202], [10.051, 7.721, 21.533], [4.811, 6.015, 18.934], [8.298, 7.46, 17.4], [6.55, 7.721, 21.534], [4.803, 5.056, 22.641], [3.016, 4.976, 19.226], [3.052, 6.352, 23.009], [4.694, 2.038, 17.279], [8.315, 6.025, 18.866], [10.066, 7.474, 19.37], [8.293, 9.911, 17.389], [3.028, 8.72, 17.874], [4.424, 1.204, 14.67], [10.052, 3.914, 23.065], [8.318, 2.207, 17.446], [11.799, 6.304, 21.053], [4.799, 7.431, 17.425], [10.052, 2.47, 21.54], [6.474, 2.205, 19.316], [3.051, 3.91, 23.068], [4.794, 1.055, 21.054], [10.072, 2.17, 19.359], [4.802, 6.306, 21.054], [11.797, 1.054, 21.055], [4.79, 0.81, 18.936], [6.551, 9.161, 23.062], [8.299, 1.055, 21.054], [10.08, 3.455, 17.416], [4.811, 9.864, 17.382], [3.048, 1.102, 23.013], [8.303, 6.305, 21.051], [8.304, 3.583, 21.251], [4.8, 10.308, 22.639], [1.613, 1.511, 14.204], [10.054, 10.162, 19.206], [8.147, 4.688, 14.454], [10.194, 3.566, 15.47], [4.956, 9.148, 14.599], [6.135, 3.198, 15.601], [1.621, 5.663, 14.742], [11.814, 2.159, 17.4]]}, "run_times": ["melt and quench of 2 cells with the learned potential PET-MAD, 64 runs (152 atoms): 1,861 to 4,522 s each on 4 vCPUs (AMD EPYC, Intel Xeon).", "r²SCAN relaxation, 128 runs (152 atoms): 225 to 1,373 s each on 16 vCPUs (AMD EPYC, Intel Xeon).", "HSE06 single point, 4 runs (152 atoms): 377 to 443 s each on 16 vCPUs (AMD EPYC)."]}